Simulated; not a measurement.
{"formula": "CuGaI3Cl", "space_group": "P1", "property": "spin–orbit splittings at the band edges", "method": {"name": "r²SCAN with spin–orbit coupling", "program": "dft", "known_error": "In our tests on 11 semiconductors with no atom heavier than tellurium, r²SCAN's split-off energies were typically 5% under the measured ones (in Carrier and Wei, arXiv:cond-mat/0403409), while its gaps are usually too narrow, and its spin splittings have had only one test against measurement (Sakano et al., arXiv:1205.3005)."}, "notes": ["The bands, and so the gap, were made self-consistent with spin–orbit coupling, with no atom moved.", "Coordinates of k are in the reciprocal axes of the conventional cell.", "The remaining notes are on the crystal's structure and ground state.", "r²SCAN binds monovalent Cu in halides too weakly against divalent Cu and the metal, by 0.3 to 0.5 eV for each Cu atom in our tests against measurement. So it makes the real CuCl, CuBr and CuI unstable, and halides with less Cu too stable.", "r²SCAN+rVV10 puts Cu's and Ag's filled d levels too high, so such a compound's gap is typically 1 to 2 eV too narrow, and can close."], "structure": {"cell": {"a": 5.875, "b": 6.075, "c": 6.917, "alpha": 64.12, "beta": 65.94, "gamma": 89.56}, "sites": [["Cu", "1a", 0, 0, 0], ["Ga", "1a", 0.7654, 0.2469, 0.5137], ["I", "1a", 0.1458, 0.1389, 0.2426], ["I", "1a", 0.3926, 0.8694, 0.7634], ["I", "1a", 0.6235, 0.6208, 0.2643], ["Cl", "1a", 0.8738, 0.3303, 0.753]], "relaxed_in": "r²SCAN+rVV10", "starting_structure": "a calculated one from the Open Quantum Materials Database"}, "values": {"r²SCAN_gap_without_the_coupling_eV": 2.17, "r²SCAN_gap_with_the_coupling_eV": 2.06, "valence_top_at": "near k = (0.02, 0, 0.02)", "conduction_bottom_at": "near k = (0.5, 0.5, 0.46)", "valence_split_off_energy_eV": 0.25, "valence_spin_splitting_meV": 13, "valence_spin_splitting_coefficient_α_eV_Å": 0.27, "conduction_spin_splitting_meV": 23, "conduction_spin_splitting_coefficient_α_eV_Å": 0.27}, "ground_state": {"method": "r²SCAN+rVV10", "program": "dft", "energy_above_hull_meV_per_atom": 14, "magnetic_order": "none"}, "notes_on_the_results": {"notes": ["Without the coupling, the valence edge at Γ has three levels within 150 meV. With it, the second pair of levels there lies 91 meV lower than the first, and the third 328 meV lower. That fits one threefold level which the crystal field has split, with a split-off energy of 254 meV, though the levels' orbitals weren't examined.", "Without the coupling, the conduction edge isn't a threefold level that lies clear of the other bands, so it gets no split-off energy.", "Spins at the valence edge: the band's two branches lie 13 meV apart. The edge lies 0.025 Å⁻¹ from Γ, where time reversal makes them meet, and 2.7 meV higher than the band there. Near Γ they part by 2αk, with a linear coefficient α of 0.27 eV Å roughly along [1 −1 2] and 0.06 across it. The spins keep mostly to one axis, roughly along [3 −1 −1]. Their component along it makes up 100% of their squared length, with each direction of k weighted by its splitting squared. But the spin–orbit field that splits the branches keeps less to one axis than the spins do, since they follow it more fully along some axes than along others. The field's share, which is the largest α² over the sum of α² along α's three principal axes, is 94%, and counts as the overall share. Rashba's pattern makes up 50% of the spins' squared length, with the same weights.", "Spins at the conduction edge: the band's two branches lie 23 meV apart. The edge lies 0.047 Å⁻¹ from the zone-boundary point k = (0.5, 0.5, 0.5), where time reversal makes them meet, and 4.9 meV lower than the band there. Near that point they part by 2αk, with a linear coefficient α of 0.27 eV Å roughly along [1 0 −3], 0.15 roughly along [3 −3 1], and next to nothing at right angles to both. The spins mix Rashba's pattern with a radial one. Their component along any one axis makes up at most 74% of their squared length, with each direction of k weighted by its splitting squared. Rashba's pattern makes up 79% of the spins' squared length, with the same weights."]}, "run_times": {"this_property": ["r²SCAN single point, 2 runs (6 atoms): 34 s (4×4×4 k-mesh) and 66 s (216 k-points) on 4 vCPUs (Intel Xeon).", "r²SCAN single point with band energies (6 atoms, 4×4×4 k-mesh, bands at 196 k-points): 7 s on 16 vCPUs (AMD EPYC).", "r²SCAN single point with band energies (6 atoms, 4×4×4 k-mesh, bands at 30 k-points): 25 s on 4 vCPUs (Intel Xeon).", "r²SCAN+SOC single point with band energies (6 atoms, 4×4×4 k-mesh, with a search for the band edges over many further k-points): 59 s on 16 vCPUs (Intel Xeon).", "Together these used 26 vCPU-minutes."]}}